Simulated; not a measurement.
{"molecule": "WBr3", "what": "How tungsten tribromide ionises, takes up an electron and breaks into ions, in the gas", "formula": "Br3W", "about": "Each species is calculated as one molecule in vacuum, in its lowest form found. Molecules are chosen to fill series, and some have never been made.", "series": ["The ions of MBr3, in the gas", "The ions of WX3, in the gas", "The ions of WClₙBr3, in the gas", "The ions of WCl₃₋ₙBrₙ, in the gas", "The ions of WBrₙ, in the gas", "Ions by the loss of Br from MBr3, in the gas", "Ions by the loss of X from WX3, in the gas", "Ions by the loss of Br from WClₙBr3, in the gas", "Ions by the loss of Br from WCl₃₋ₙBrₙ, in the gas", "Ions by the loss of Br from WBrₙ, in the gas"], "method": {"program": "PySCF 2.15.1, with density fitting. Our own code converges most of its orbitals, by direct minimisation, moves the atoms, and does some of its sums in a faster order.", "structures": "Relaxed in ωB97X-D3(BJ) and def2-TZVP (def2-SVP on C and H past 12 atoms), with core potentials beyond Kr, and with diffuse s and p functions for an anion. Differences of its forces gave the harmonic vibrations. Hirshfeld's charges and spins rest on spherical, spin-restricted Hartree–Fock atoms in their ground configurations, with fractional fillings.", "search": "A neutral's shapes, conformers and spins were searched with the learned potential OrbMol-v2, and then with DFT. Each ion was relaxed in its likely spins, first in def2-SVP, from the neutral's structure, from forms that the potential proposed and, with up to 8 atoms, from stretched and bent ones. It's the lowest form that any start reached, even if its bonds changed. Other isomers weren't searched for, and may lie lower.", "energies": "Differences of single points on those structures, with all electrons and scalar relativity (X2C), in x2c-TZVPPall with diffuse s, p and d functions (on H, x2c-TZVPall with a diffuse s). Each electronic state is the lowest found in ωB97X-D3(BJ), and the other methods start from it. Open shells are unrestricted, and so is a singlet where that was found to lower it. The main method is ωB97M-V, whose VV10 term is added after convergence, and B2GP-PLYP is a double hybrid. Each species has the spin that is lowest in ωB97M-V, unless all three other functionals put another lower. PBE0, and r²SCAN more so, tend to spread a hole or an extra electron too widely, which makes such ions too stable. An anion counts only if it holds its electron, in ωB97M-V and at its own structure, since the energy of one that doesn't depends on the basis.", "CCSD(T)": "On BHandHLYP's determinant of the same state, in x2c-QZVPPall with diffuse s to f functions (on H, x2c-TZVPPall with diffuse s and p). The empty orbitals are cut to the natural ones with fillings over about 10⁻⁴, and MP2 adds the rest. The valence is correlated, with the outer core of groups 1 to 12 and the filled d shell of groups 13 and 14. It isn't extrapolated to a complete basis.", "shared_terms": "Every method's value includes the same spin–orbit shift, from two-component X2C with Boettger's screening, in a split-valence basis, with 30% exact and 70% non-collinear Slater exchange, whose spin part is scaled where a transition metal's spin would otherwise change. In tests that scaling itself lowered a state by up to 0.14 eV (2% of an ionisation energy), and which states had it isn't recorded. The shift can also miss much of a degenerate level's lowering, which matters most in small radicals of heavy metals. Adiabatic values and thresholds are for 0 K, with the same unscaled zero-point energies. Vertical ones have none. An affinity is positive where the anion lies below the neutral.", "neutrals_whose_search_was_refined_in_PBE0-D3(BJ)_in_dft": ["WBr3", "WBr2"]}, "checks_against_measurements": ["On 24 measured vertical ionisation energies of transition metals' compounds (d⁰ and d¹⁰ halides and oxides, metallocenes and two carbonyls), ωB97M-V is off by a mean of 0.22 eV (2.3%), which passes the limit of 5% that was set beforehand, as do its trends. It had no case like this one, so this counts as unchecked.", "On 23 measured adiabatic ionisation energies of transition metals' compounds (small oxides, carbonyls, Cp compounds and three monofluorides), ωB97M-V is off by a mean of 0.22 eV (2.9%), which passes the limit of 5% that was set beforehand, as do its trends. It had no case like this one, so this counts as unchecked.", "On 36 measured adiabatic electron affinities of transition metals' compounds (mostly oxides and carbonyls, with only two halides), ωB97M-V is off by a mean of 0.20 eV (9.8%), which passes the limit of 12% that was set beforehand, as do its trends. It had no case like this one, so this counts as unchecked.", "On 14 measured vertical detachment energies (two thirds of them of metal halides' closed-shell anions), ωB97M-V is off by a mean of 0.13 eV (2.7%), but that is too few to judge. It gave no value for 1 more. Its mean signed error is -2.0%, and its largest is 0.22 eV. Its differences between related molecules are 17% off, and 5 of the 5 that are clearly not zero have the right sign. The other methods' mean errors are PBE0-D3(BJ) 11.1% on 14, r²SCAN-D4 15.0% on 14, B2GP-PLYP-D3(BJ) 5.4% on 14, CCSD(T) 1.2% on 14.", "On 16 measured thresholds of dissociative ionisation (of halomethanes, three hydrides and three carbonyls), ωB97M-V is off by a mean of 0.25 eV (2.1%), which passes the limit of 3% that was set beforehand, as do its trends. It had no case like this one, so this counts as unchecked.", "Vertical affinities and the other thresholds have no check of their own."], "check_of_the_search": "120 of these molecules, of up to 25 atoms, were drawn at random and calculated again from other starts, with twice the search. Of 63 main-group ones, 59 kept their ionisation energies and adiabatic affinity within 0.05 eV (about 0.5% of an ionisation energy), and in 1 a value changed by over 0.2 eV or only one search found the ion. Of 57 with a transition metal, 54 kept their ionisation energies and adiabatic affinity within 0.05 eV (about 0.5% of an ionisation energy), and in none a value changed by over 0.2 eV or only one search found the ion.", "check_in_a_second_code": "Psi4 1.11 repeated ωB97M-V's single points for 56 small molecules drawn at random, from its own first guess and with no search for the electronic state. Of 99 adiabatic ionisation energies and affinities, 88 agree within 0.02 eV (about 0.2% of an ionisation energy, or 1% of an affinity), and 9 differ by over 0.1 eV. In 8 of those Psi4's total energies are the higher, as they would be if it stopped in a higher state. The median difference is 0.3 meV. ", "doubts": ["Some of these results are doubtful; see the notes after them."], "ionisation": {"vertical_ionisation_energy": {"eV": {"ωB97M-V": 8.28, "PBE0-D3(BJ)": 8.13, "r²SCAN-D4": 7.94, "B2GP-PLYP-D3(BJ)": 7.97, "CCSD(T)": 8.09}, "agreement": "They agree on its sign, and span 0.34 eV (4% of ωB97M-V's).", "of_which_eV": {"spin–orbit": -0.16}}, "adiabatic_ionisation_energy": {"eV": {"ωB97M-V": 8.1, "PBE0-D3(BJ)": 7.95, "r²SCAN-D4": 7.79, "B2GP-PLYP-D3(BJ)": 7.82, "CCSD(T)": 7.98}, "agreement": "They agree on its sign, and span 0.31 eV (4% of ωB97M-V's).", "of_which_eV": {"zero-point": 0.0, "spin–orbit": -0.11}}, "the_ion's_relaxation_from_the_neutral's_structure_in_ωB97M-V_eV": -0.24, "the_orbital_that_is_emptied_in_ωB97M-V": {"percent_on": {"W 5d": 71, "Br 4p": 27}, "rms_radius_Å": 1.7, "without_that_electron_it_is_a": "triplet"}}, "attachment": {"vertical_electron_affinity": {"eV": {"ωB97M-V": 1.7, "PBE0-D3(BJ)": 1.65, "r²SCAN-D4": 1.58, "B2GP-PLYP-D3(BJ)": 1.55, "CCSD(T)": 1.65}, "agreement": "They agree on its sign, and span 0.15 eV (9% of ωB97M-V's).", "of_which_eV": {"spin–orbit": 0.12}}, "adiabatic_electron_affinity": {"eV": {"ωB97M-V": 2.11, "PBE0-D3(BJ)": 2.02, "r²SCAN-D4": 1.95, "B2GP-PLYP-D3(BJ)": 1.95, "CCSD(T)": 2.1}, "agreement": "They agree on its sign, and span 0.16 eV (8% of ωB97M-V's).", "of_which_eV": {"zero-point": 0.01, "spin–orbit": -0.02}}, "anion's_vertical_detachment_energy": {"eV": {"ωB97M-V": 2.71, "PBE0-D3(BJ)": 2.63, "r²SCAN-D4": 2.54, "B2GP-PLYP-D3(BJ)": 2.55, "CCSD(T)": 2.64}, "agreement": "They agree on its sign, and span 0.17 eV (6% of ωB97M-V's).", "of_which_eV": {"spin–orbit": -0.02}}, "the_ion's_relaxation_from_the_neutral's_structure_in_ωB97M-V_eV": -0.54, "the_extra_electron's_orbital_in_the_relaxed_anion_in_ωB97M-V": {"percent_on": {"W 5d": 64, "Br 4p": 27, "W 6s": 4}, "rms_radius_Å": 1.9, "without_that_electron_it_is_a": "quartet"}}, "breaking": {"a_threshold_is": "The least energy that an electron has to bring, for two parts at rest in their lowest forms. An ion can appear later than that, since no barrier or rate of breaking is calculated, and attachment happens only at the molecule's resonances, which aren't calculated either. A negative threshold means that the step gives out energy. To break a bond into neutrals or an ion pair, an electron usually has to excite the molecule first, which can take several eV more than the energy given. Only the breaks that are listed were calculated, and another, such as one within a ligand or the loss of H2 or HX, may need less.", "breaks": [{"parts": [{"species": "WBr2", "name": "tungsten dibromide", "spins": {"WBr2": "quintet", "WBr2⁺": "quartet", "WBr2⁻": "sextet"}, "in_ωB97M-V_eV": {"adiabatic ionisation energy": 7.94, "adiabatic electron affinity": 2.0}}, {"species": "Br", "name": "bromine atom", "spins": {"Br": "doublet", "Br⁺": "triplet", "Br⁻": "singlet"}, "in_ωB97M-V_eV": {"adiabatic ionisation energy": 11.71, "adiabatic electron affinity": 3.23}}], "thresholds": [{"bond dissociation energy at 0 K": "WBr3 → WBr2 + Br", "eV": {"ωB97M-V": 3.72, "PBE0-D3(BJ)": 3.81, "r²SCAN-D4": 3.89, "B2GP-PLYP-D3(BJ)": 3.93, "CCSD(T)": 3.73}, "agreement": "They agree on its sign, and span 0.21 eV (6% of ωB97M-V's).", "of_which_eV": {"zero-point": -0.03, "spin–orbit": -0.14}}, {"dissociative ionisation": "e⁻ + WBr3 → WBr2⁺ + Br + 2 e⁻", "eV": {"ωB97M-V": 11.66, "PBE0-D3(BJ)": 11.67, "r²SCAN-D4": 11.65, "B2GP-PLYP-D3(BJ)": 11.67, "CCSD(T)": 11.57}, "agreement": "They agree on its sign, and span 0.10 eV (1% of ωB97M-V's).", "of_which_eV": {"zero-point": -0.02, "spin–orbit": -0.16}, "dissociation_energy_of_WBr3⁺_into_these_in_ωB97M-V_eV": 3.56}, {"dissociative ionisation": "e⁻ + WBr3 → WBr2 + Br⁺ + 2 e⁻", "eV": {"ωB97M-V": 15.43, "PBE0-D3(BJ)": 15.56, "r²SCAN-D4": 15.71, "B2GP-PLYP-D3(BJ)": 15.6, "CCSD(T)": 15.4}, "agreement": "They agree on its sign, and span 0.31 eV (2% of ωB97M-V's).", "of_which_eV": {"zero-point": -0.03, "spin–orbit": -0.19}, "dissociation_energy_of_WBr3⁺_into_these_in_ωB97M-V_eV": 7.33}, {"dissociative attachment": "e⁻ + WBr3 → WBr2⁻ + Br", "eV": {"ωB97M-V": 1.72, "PBE0-D3(BJ)": 1.76, "r²SCAN-D4": 1.89, "B2GP-PLYP-D3(BJ)": 1.97, "CCSD(T)": 1.64}, "agreement": "They agree on its sign, and span 0.33 eV (19% of ωB97M-V's).", "of_which_eV": {"zero-point": -0.03, "spin–orbit": -0.06}, "dissociation_energy_of_WBr3⁻_into_these_in_ωB97M-V_eV": 3.83}, {"dissociative attachment": "e⁻ + WBr3 → WBr2 + Br⁻", "eV": {"ωB97M-V": 0.49, "PBE0-D3(BJ)": 0.55, "r²SCAN-D4": 0.57, "B2GP-PLYP-D3(BJ)": 0.69, "CCSD(T)": 0.47}, "agreement": "They agree on its sign, and span 0.22 eV (45% of ωB97M-V's).", "of_which_eV": {"zero-point": -0.03, "spin–orbit": 0.01}, "dissociation_energy_of_WBr3⁻_into_these_in_ωB97M-V_eV": 2.6}, {"ion pair": "e⁻ + WBr3 → WBr2⁺ + Br⁻ + e⁻", "eV": {"ωB97M-V": 8.43, "PBE0-D3(BJ)": 8.41, "r²SCAN-D4": 8.32, "B2GP-PLYP-D3(BJ)": 8.44, "CCSD(T)": 8.31}, "agreement": "They agree on its sign, and span 0.13 eV (2% of ωB97M-V's).", "of_which_eV": {"zero-point": -0.02, "spin–orbit": 0.0}}]}], "notes": ["In ωB97M-V the lowest dissociative ionisation here is e⁻ + WBr3 → WBr2⁺ + Br + 2 e⁻, at 11.66 eV. It's the lowest in the other methods too.", "In ωB97M-V the lowest dissociative attachment here is e⁻ + WBr3 → WBr2 + Br⁻, at 0.49 eV. It's the lowest in the other methods too."]}, "structures": [{"species": "WBr3", "spin": "quartet", "⟨S²⟩_in_ωB97M-V": 3.76, "spins_relaxed": ["doublet", "quartet"], "in_ωB97X-D3(BJ)": {"parts": [{"part": "W", "count": 1, "Hirshfeld_charge_e": 0.33, "Hirshfeld_spin": 2.66}, {"part": "Br", "count": 3, "distances_Å": {"W–Br": 2.385}, "Hirshfeld_charge_e": -0.11, "Hirshfeld_spin": 0.11}], "angles_degrees": {"Br–W–Br": [120]}, "zero_point_energy_eV": 0.065, "harmonic_wavenumbers_cm⁻¹": "50 62 63 254 308 308", "atoms_Å": "W 0.000 0.000 0.000; Br -0.490 1.142 -2.036; Br -1.681 -0.224 1.677; Br 2.171 -0.917 0.362"}}, {"species": "WBr3⁺", "spin": "triplet", "⟨S²⟩_in_ωB97M-V": 2.01, "spins_relaxed": ["singlet", "triplet", "quintet"], "electronic_energies_of_other_low_spins_over_this_one_eV": {"singlet": {"ωB97M-V": 0.05, "PBE0-D3(BJ)": 0.16, "r²SCAN-D4": 0.07, "B2GP-PLYP-D3(BJ)": 0.08, "note": "This is a mixture of spins (⟨S²⟩ is 0.60 in ωB97M-V), so the pure singlet's gap may differ much."}}, "starts_relaxed": {"by the learned potential": 54, "by DFT": 16}, "in_ωB97X-D3(BJ)": {"parts": [{"part": "W", "count": 1, "Hirshfeld_charge_e": 0.59, "Hirshfeld_spin": 1.81}, {"part": "Br", "count": 1, "distances_Å": {"W–Br": 2.326}, "Hirshfeld_charge_e": 0.1, "Hirshfeld_spin": 0.15}, {"part": "Br", "count": 2, "distances_Å": {"W–Br": 2.306}, "Hirshfeld_charge_e": 0.16, "Hirshfeld_spin": 0.02}], "angles_degrees": {"Br–W–Br": [115, 130]}, "zero_point_energy_eV": 0.068, "harmonic_wavenumbers_cm⁻¹": "31 36 71 291 327 345", "atoms_Å": "W 0.000 0.000 0.000; Br -0.476 1.111 -1.987; Br -1.751 -0.113 1.496; Br 2.143 -0.836 0.162"}}, {"species": "WBr3⁻", "spin": "quintet", "⟨S²⟩_in_ωB97M-V": 6.01, "spins_relaxed": ["singlet", "triplet", "quintet"], "starts_relaxed": {"by the learned potential": 54, "by DFT": 16}, "in_ωB97X-D3(BJ)": {"parts": [{"part": "W", "count": 1, "Hirshfeld_charge_e": 0.08, "Hirshfeld_spin": 3.51}, {"part": "Br", "count": 1, "distances_Å": {"W–Br": 2.496}, "Hirshfeld_charge_e": -0.34, "Hirshfeld_spin": 0.14}, {"part": "Br", "count": 2, "distances_Å": {"W–Br": 2.507}, "Hirshfeld_charge_e": -0.37, "Hirshfeld_spin": 0.17}], "angles_degrees": {"Br–W–Br": [94, 133]}, "zero_point_energy_eV": 0.052, "harmonic_wavenumbers_cm⁻¹": "34 57 72 202 231 245", "atoms_Å": "W 0.000 0.000 0.000; Br -0.518 1.196 -2.128; Br -1.369 -0.541 2.030; Br 2.068 -1.106 0.889"}}], "notes_on_the_results": {"doubts": ["The singlet of WBr3⁺ lies too close to its triplet to be sure of its spin.", "The quartet of WBr2⁻ lies too close to its sextet to be sure of its spin."]}, "run_times": ["ωB97X-D3(BJ) relaxations of a neutral species, with its vibrations, and its single points in four functionals and with spin–orbit coupling, and its ions at that structure, its Hartree–Fock orbitals and its dipole in small fields, in PySCF (4 atoms): 1,493 s on 8 vCPUs (AMD EPYC).", "CCSD(T) in a quadruple-zeta basis, in PySCF, 6 runs (4 atoms): 566 to 1,385 s each on 16 vCPUs (AMD EPYC).", "search over the ions' shapes, conformers and spins, with the learned potential OrbMol-v2, 2 runs (3 to 4 atoms): 25 to 32 s each on 4 vCPUs (AMD EPYC).", "ωB97X-D3(BJ) relaxations of a cation, with its vibrations, and its single points in four functionals and with spin–orbit coupling, in PySCF (4 atoms): 2,468 s on 8 vCPUs (AMD EPYC).", "ωB97X-D3(BJ) relaxations of an anion, with its vibrations, and its single points in four functionals and with spin–orbit coupling, in PySCF (4 atoms): 1,839 s on 8 vCPUs (AMD EPYC).", "ωB97X-D3(BJ) relaxations of a neutral species, with its vibrations, and its single points in four functionals and with spin–orbit coupling, and its ions at that structure, its Hartree–Fock orbitals and its dipole in small fields, in PySCF, 2 runs (1 to 3 atoms): 18 to 1,425 s each on 4 vCPUs (AMD EPYC).", "CCSD(T) in a quadruple-zeta basis, in PySCF, 6 runs (3 atoms): 229 to 436 s each on 8 vCPUs (AMD EPYC).", "ωB97X-D3(BJ) relaxations of a cation, with its vibrations, and its single points in four functionals and with spin–orbit coupling, in PySCF, 2 runs (1 to 3 atoms): 17 to 691 s each on 4 vCPUs (AMD EPYC).", "ωB97X-D3(BJ) relaxations of an anion, with its vibrations, and its single points in four functionals and with spin–orbit coupling, in PySCF, 2 runs (1 to 3 atoms): 22 to 1,070 s each on 4 vCPUs (AMD EPYC).", "CCSD(T) in a quadruple-zeta basis, in PySCF, 3 runs (1 atoms): 13 to 16 s each on 4 vCPUs (AMD EPYC)."]}